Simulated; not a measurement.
{"formula": "Cd2Sn2SbAs3", "space_group": "C2", "property": "vacancy", "of": {"defect": "As vacancy", "site": ["As", "2b", 0, 0.2362, 0.5], "charge": 0}, "method": {"name": "r²SCAN+rVV10 supercell, relaxed in a fixed cell", "program": "dft", "known_error": "In 25 pure metals the vacancy's energy was 0.3 eV from the measured one on average and up to 1.1 eV off; no alloy or metallic compound was checked, and of magnetic compounds only two oxides, whose O vacancies were 0.3 and 0.9 eV too high."}, "notes": ["It is in a supercell of 48 atoms that repeats every 11.6 Å.", "Its cell was run without spin, so no moment was looked for.", "In the compound the chemical potential of As is at most its element's, and wherever it is lower, the vacancy costs less by as much.", "An element's sites are numbered in the order in which the structure lists them.", "The values leave out spin–orbit coupling."], "caution": "The crystal's structure or ground state is in some doubt; see the notes after the results.", "values": {"formation_energy_with_its_atom_put_in_its_element_eV": 1.64, "the_same_with_no_atom_moved_eV": 2.33, "element_as": "grey As (space group R-3m)", "change_of_net_moment_muB": null}, "structure": {"cell": {"a": 13.642, "b": 6.202, "c": 6.239, "beta": 116.67}, "sites": [["Cd", "4c", 0.1316, 0, 0.8689], ["Sn", "4c", 0.1278, 0.4765, 0.3875], ["Sb", "2a", 0, 0.7406, 0], ["As", "2b", 0, 0.2362, 0.5], ["As", "4c", 0.2498, 0.7349, 0.7432]], "relaxed_in": "r²SCAN+rVV10", "starting_structure": "a calculated one from the Open Quantum Materials Database"}, "ground_state": {"method": "r²SCAN+rVV10", "program": "dft", "energy_above_hull_meV_per_atom": 11, "magnetic_order": "none"}, "notes_on_the_results": {"notes": ["Of the sites that DFT relaxed, the cheapest is As1.", "Relaxing moves the nearest atoms: 2 Sn by 0.45 Å inwards; 2 Cd by 0.05 Å outwards. The distances that shorten by 0.4 Å or more, to under 3.6 Å, are 2 Cd–Sn from 4.20 to 3.56 Å.", "A learned potential (PET-OMat) gave DFT its first guesses, and found no other low minimum by pushing the atoms around this vacancy. From the undistorted crystal, DFT reached the same energy. Also relaxed: As2, 0.13 eV higher (its largest move is Cd's 0.48 Å).", "The remaining notes are on the crystal's structure and ground state.", "The ground state's bands, in r²SCAN+rVV10, touch or overlap only slightly, and that functional can close a real gap."]}, "run_times": {"this_property": ["The learned potential PET-OMat, relaxations of a supercell with a vacancy (47 atoms, 2 defect positions): 33 s on 16 vCPUs (Intel Xeon).", "r²SCAN+rVV10 relaxation in a fixed cell, 5 runs (18 k-points): from 56 s (48 atoms, 5 steps) to 2.1 min (47 atoms, 9 steps) on 16 vCPUs (AMD EPYC), summing to 8.4 min.", "r²SCAN+rVV10 single point, 5 runs: from 22 s (8 atoms, 750 k-points) to 3.8 min (47 atoms, 5×5×5 k-mesh) on 16 vCPUs (AMD EPYC), summing to 9.1 min.", "r²SCAN+rVV10 single point (8 atoms, 108 k-points): 25 s on 4 vCPUs (AMD EPYC).", "Together these used 4.8 vCPU-hours.", "Its runs, timed or not, include those on the perfect crystal, but not any shared ones behind its element's energy."]}}